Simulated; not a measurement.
{"formula": "Ba3Ir2H12", "space_group": "P-3m1", "property": "orbital make-up of the electronic states", "method": {"name": "r²SCAN, with Löwdin's projections of the states", "program": "our DFT code", "known_error": "In our tests on 61 crystals, our DFT code and VASP agreed within 0.05 eV on a centre and 1 point on a share nine times in ten, but another choice of orbitals often changes a share by 10 to 60% of itself, and typically moves a centre by 0.1 eV, or by 0.3 for an early metal's d and 0.7 for a metal's p."}, "notes": ["Our DFT code projects the states on free atoms' orbitals, made orthogonal by Löwdin's method, and our own script averages over energy, so counts and shares are approximate.", "A shell's centre is the mean energy of the middle 80% of its filled states, over all its element's atoms, and its marks are the means around their 10% and 90% points. Its count includes its share of the bonds, so a formally empty shell has one too.", "Energies are from the valence-band top, and states are counted down to −12 eV, or −17 for Ba 5p. A shell may have gaps between its marks, so its centre is a mean and needn't be a level. Weight in a distant band can pull a mark far out, and the centre too.", "The shares of the highest filled and the lowest empty state are means over any states that are degenerate with them. Those within 0.3 eV can differ, since a flatter band nearby can outweigh that state.", "The rest of the states lies in shells that aren't named, such as most elements' outer s, or in no orbital, as between the atoms. Most metals' empty p shells aren't projected on, so their neighbours' counts and shares take in part of that weight.", "The empty d shell of Ba is projected on for the shares, and not for the counts.", "The d shell of Ba is wide enough to take in part of the neighbours' states, so its weight in the filled states can be too high.", "These states are calculated without spin–orbit coupling, which would split Ba 5p and Ir 5d.", "The remaining notes are on the crystal's structure and ground state.", "The gap in r²SCAN is typically 20 to 30% too narrow, by our tests.", "With spin–orbit coupling a gap in r²SCAN is usually too narrow, so it needn't be nearer the real one than the gap without."], "values": {"filled_shells": {"Ba 5p": {"electrons_per_atom": 6.0, "centre_eV": -11.41, "lower_mark_eV": -11.9, "upper_mark_eV": -10.6}, "Ir 5d": {"electrons_per_atom": 8.2, "centre_eV": -1.07, "lower_mark_eV": -4.0, "upper_mark_eV": 0.0}, "H 1s": {"electrons_per_atom": 1.3, "centre_eV": -2.2, "lower_mark_eV": -5.0, "upper_mark_eV": -0.6}}, "shares_within_0.3_eV_of_the_valence_band_top_percent": {"Ir 5d": 89, "H 1s": 5, "Ba 5d": 4, "the rest": 2}, "shares_within_0.3_eV_of_the_conduction_band_bottom_percent": {"Ba 5d": 60, "Ir 5d": 24, "H 1s": 10, "the rest": 5}, "shares_of_the_highest_filled_state_percent": {"Ir 5d": 92, "H 1s": 3, "Ba 5d": 1, "the rest": 3}, "shares_of_the_lowest_empty_state_percent": {"Ba 5d": 64, "Ir 5d": 23, "H 1s": 6, "the rest": 7}}, "structure": {"cell": {"a": 5.48, "c": 8.887}, "sites": [["Ba", "1a", 0, 0, 0], ["Ba", "2d", "1/3", "2/3", 0.3592], ["Ir", "2d", "1/3", "2/3", 0.7596], ["H", "6i", 0.1867, 0.8133, 0.6528], ["H", "6i", 0.4733, 0.5267, 0.8716]], "relaxed_in": "r²SCAN", "starting_structure": "a calculated one from the Materials Project"}, "ground_state": {"method": "r²SCAN", "program": "our DFT code", "energy_above_hull_meV_per_atom": 0, "magnetic_order": "none"}, "notes_on_the_results": {"notes": ["The highest energy at which Ba 5p holds most of the states is −10.97 eV, and the next band begins 5.10 eV above that."]}, "run_times": {"this_property": ["Our DFT code, r²SCAN single point with density of states, 2 runs (17 atoms, 108 k-points, 1,008-point k-mesh for the density of states): 10 to 11 s each on 16 vCPUs (AMD EPYC).", "Of these, the runs added for the analysis of the shells (methods run: r²SCAN) used 2.7 vCPU-minutes.", "Of these, the runs added for the analysis of the band edges (methods run: r²SCAN) used 2.9 vCPU-minutes.", "A calculation may also rest on runs that weren't added for it."]}}